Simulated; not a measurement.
{"formula": "SrIrPdGaSn", "space_group": "P4/nmm", "property": "optical response and colour of a metal", "method": {"name": "r²SCAN", "program": "dft", "known_error": "In our tests on 21 metals, its reflectance near 633 nm missed the measured one by 4 percentage points in the median, but by 19 to 28 in copper, TiN and AuAl₂, and in an earlier test by 38 in VN."}, "notes": ["The spectrum is that of independent particles, without local fields or spin–orbit coupling. The free electrons' damping isn't calculated, but taken as 0.1 eV. The transitions between bands are smeared by 0.1 eV, and their lifetimes, which would smooth peaks and dips, are left out.", "A reflectance is a flat surface's at normal incidence, and the colour is that of its mirror reflection in daylight. They and ε are means over polarisations. The film is free-standing and has that mean ε, and the sunlight is AM1.5G. The sphere is far smaller than the wavelength, and a value for a range is a mean over photon energy.", "The lowest plasmon is taken as the first energy at which ε₁ rises through zero with an ε₂ under 2, or under 5 if that zero is sharp. The strongest peak of energy loss can lie far higher. Over 8 eV ε₁ often grazes zero, so the plasmon can be many eV wide, and another zero could have counted. Its energy hasn't been tested against measurement."], "values": {"unscreened_plasma_energy_of_free_electrons_eV": 4.33, "least_unscreened_plasma_energy_over_polarisations_eV": 3.25, "polarisation_of_plasmon_and_onset": "across c", "lowest_plasmon_eV": 12.59, "interband_onset_eV": null, "reflectance_percent": {"450 nm": 49, "550 nm": 59, "633 nm": 62, "650 nm": 63}, "permittivity_at_633_nm": {"ε1": -8.7, "ε2": 16}, "interband_ε2": {"0.5 eV": 67, "0.75 eV": 36, "1 eV": 27, "1.25 eV": 30, "1.5 eV": 20, "2 eV": 15, "3 eV": 7.4, "5 eV": 6.8}, "plasmonic_quality_−ε1/ε2_at_633_nm": 0.55, "colour_CIELAB": {"L*": 81, "a*": -2, "b*": 10, "C*": 10}, "sunlight_absorbed_by_an_opaque_piece_percent": 39, "daylight_through_a_10_nm_film_percent": 32, "width_of_hyperbolic_range_eV": 0.0, "absorption_of_a_small_sphere_in_water_um2_per_um3": {"400 to 700 nm": 25, "700 to 1350 nm": 5.9}, "mean_interband_ε2_from_800_to_2500_nm": 33}, "structure": {"origin_choice": 2, "cell": {"a": 4.441, "c": 10.622}, "sites": [["Sr", "2c", 0.25, 0.25, 0.226], ["Ir", "2a", 0.75, 0.25, 0], ["Pd", "2c", 0.25, 0.25, 0.6472], ["Ga", "2c", 0.25, 0.25, 0.8909], ["Sn", "2b", 0.75, 0.25, 0.5]], "relaxed_in": "r²SCAN", "starting_structure": "a calculated one from the Open Quantum Materials Database"}, "ground_state": {"method": "r²SCAN", "program": "dft", "energy_above_hull_meV_per_atom": 56, "magnetic_order": "none"}, "notes_on_the_results": {"notes": ["The free electrons' plasma energy is 4.33 eV (4.8 across c and 3.3 along c). The plasmon is given for light polarised across c, where the crystal conducts best. That polarisation's ε₁ first rises through zero at 3.98 eV, but with an ε₂ of 5.7 that is too damped to count as a plasmon. The lowest zero that is sharp, or has little loss, is the plasmon at 12.59 eV.", "Up to 8 eV, the mean ε₂ of the transitions between bands has a local peak of 7.1 at 4.7 eV. For light polarised across c, the ε₂ of the transitions between bands is already over 1 at 0.3 eV, the lowest energy that is looked at, so no onset is given. A clear window, in which it stays under 1 just above the plasmon, is looked for only where the plasmon lies under 5 eV.", "At 633 nm, by axis, ε is −12 + 17i across c and −2.2 + 14i along c. Depending on the polarisation, it reflects 68% across c and 51% along c, a contrast of 17 points.", "The absorption of a small sphere of it in water has no strong, clear peak between 0.5 and 5 eV, but rises to 62 μm² per μm³ by 5 eV. The sphere's plasmon needs ε₁ near −3.5 and a small ε₂.", "From 3.00 eV to 3.98 eV, ε₁ is negative for one polarisation and positive for another, and that is the widest of several such stretches. But to count as hyperbolic it has to be larger in size than ε₂ in both, and no such range is 0.05 eV wide. Within that stretch it comes nearest at 3.58 eV, where ε is −2.1 + 6.0i across c and 2.1 + 6.0i along c."]}, "run_times": {"this_property": ["r²SCAN single point with independent-particle optics (10 atoms, 294 k-points, 147-point k-mesh for the optics, 164 bands, k·p interpolation between the k-points): 1.8 min on 4 vCPUs (Intel Xeon)."]}}